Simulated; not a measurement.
{"formula": "TiO2", "space_group": "P2_1/c", "property": "spin–orbit splittings at the band edges", "method": {"name": "r²SCAN with spin–orbit coupling", "program": "dft", "known_error": "In our tests on 11 semiconductors with no atom heavier than tellurium, r²SCAN's split-off energies were typically 5% under the measured ones (in Carrier and Wei, arXiv:cond-mat/0403409), while its gaps are usually too narrow, and its spin splittings have had only one test against measurement (Sakano et al., arXiv:1205.3005)."}, "notes": ["The bands, and so the gap, were made self-consistent with spin–orbit coupling, with no atom moved.", "The crystal has an inversion, which with time reversal keeps every level twofold, so no band's spins are split.", "Coordinates of k are in the reciprocal axes of the conventional cell.", "The remaining notes are on the crystal's structure and ground state.", "The gap in r²SCAN is typically 20 to 30% too narrow, by our tests."], "structure": {"cell": {"a": 4.804, "b": 4.867, "c": 5.04, "beta": 99.88}, "sites": [["Ti", "4e", 0.223, 0.0545, 0.2855], ["O", "4e", 0.0537, 0.742, 0.5366], ["O", "4e", 0.4365, 0.1776, 0.6478]], "relaxed_in": "r²SCAN", "starting_structure": "a calculated one from the Materials Project"}, "values": {"r²SCAN_gap_without_the_coupling_eV": 2.7, "r²SCAN_gap_with_the_coupling_eV": 2.7, "valence_top_at": "Γ", "conduction_bottom_at": "zone-boundary point k = (0.5, 0, 0)", "valence_spin_splitting_meV": 0, "valence_spin_splitting_coefficient_α_eV_Å": 0, "conduction_spin_splitting_meV": 0, "conduction_spin_splitting_coefficient_α_eV_Å": 0}, "measured": ["Measured on TiO2 (anatase, I41/amd): band gap 3.2 eV (bulk).", "Measured on TiO2 (anatase, I41/amd): band gap 3.3 eV.", "Measured on TiO2 (anatase, I41/amd): band gap 3.2 eV (bulk value)."], "ground_state": {"method": "r²SCAN", "program": "dft", "energy_above_hull_meV_per_atom": 41, "magnetic_order": "none"}, "notes_on_the_results": {"notes": ["Without the coupling, neither edge is a threefold level that lies clear of the other bands, so no split-off energy is given.", "The remaining notes are on the crystal's structure and ground state.", "The crystal lies 41 meV per atom above another structure of this formula, a measured one (COD 7206075) in space group I4_1/amd."]}, "run_times": {"this_property": ["r²SCAN+SOC single point with band energies (12 atoms, 90 k-points, with a search for the band edges): 49 s on 16 vCPUs (AMD EPYC)."]}}